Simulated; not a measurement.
{"formula": "Cs2SrMnCl6", "space_group": "Fm-3m", "property": "effective masses", "method": {"name": "r²SCAN+U+rVV10 without spin–orbit coupling or phonons, as the bare bands' conductivity masses, averaged over each edge's carriers at 300 K", "program": "The DFT code and BoltzTraP2 26.3.1"}, "notes": ["The distance to the next band is the least at one k-point, among the states within 0.1 eV of the edge.", "The masses are averaged over magnetic domains.", "Spin–orbit coupling splits a degenerate valence top, and in our tests on nine cubic crystals made the holes' density-of-states mass 1.8 times lighter.", "The moments are held in their order, which a real crystal may have lost at 300 K. Another order, even of nearly the same energy, can halve or double a heavy mass.", "These masses can depend strongly on the U, and with the same U two codes differed by a quarter in one of our tests. Real carriers in such a crystal may hop as small polarons, which are left out.", "The remaining notes are on the crystal's structure and ground state.", "In our tests on five chlorides and bromides, the gap in r²SCAN with a U was up to 1.5 eV too narrow.", "r²SCAN+U+rVV10 can choose the wrong magnetic order, or give one to a crystal that really has none."], "caution": "Some of these results are doubtful; see the notes after them.", "values": {"electron_mass_mₑ": 4.3, "electron_density_of_states_mass_mₑ": 7.5, "effective_density_of_conduction_states_at_300_K_per_cm3": 5.2e+20, "distance_to_the_next_conduction_band_of_its_spin_eV": 0.0, "hole_mass_mₑ": 20, "hole_density_of_states_mass_mₑ": 18, "effective_density_of_valence_states_at_300_K_per_cm3": 2e+21, "distance_to_the_next_valence_band_of_its_spin_eV": 0.0}, "structure": {"cell": {"a": 10.677}, "sites": [["Cs", "8c", 0.25, 0.25, 0.25], ["Sr", "4a", 0, 0, 0], ["Mn", "4b", 0.5, 0.5, 0.5], ["Cl", "24e", 0.2637, 0, 0]], "relaxed_in": "r²SCAN+U+rVV10 (U = 1.7 eV on Mn)", "starting_structure": "a calculated one from the Alexandria database"}, "ground_state": {"method": "r²SCAN+U+rVV10", "program": "dft", "energy_above_hull_meV_per_atom": 13, "magnetic_order": "antiferromagnetic"}, "notes_on_the_results": {"notes": ["Two bands of one spin meet at the valence top, to within 5 meV.", "The magnetic cell is twice as large as the crystal's primitive cell. That folds the bands, so the next band can be the same one, brought from another wavevector.", "The remaining notes are on the crystal's structure and ground state.", "The spins lie 7.5 Å or more apart and hardly couple, so they would be paramagnetic at all but the lowest temperatures."], "on_the_method": {"known_error": "We have no test on magnets or on bands as narrow as its electrons' and holes', whose masses depend strongly on the functional and the U, and whose real carriers often hop as small polarons."}}, "run_times": {"this_property": ["r²SCAN+U+rVV10 single point with band energies, 5 runs (20 atoms, 64 k-points, spin-polarised): from 24 s (bands at 16 k-points) to 2.0 min (bands at 187 k-points) on 16 vCPUs, summing to 4.9 min.", "BoltzTraP2, band interpolation and Boltzmann transport (20 atoms, 12 bands, 285 irreducible k-points): 3 s on 4 vCPUs (AMD EPYC).", "Together these used 78 vCPU-minutes."]}}